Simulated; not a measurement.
{"formula": "Ba2Zn2In", "space_group": "C2/m", "property": "electric field gradients and quadrupole couplings", "method": {"name": "r²SCAN", "program": "dft", "known_error": "In our tests on 74 crystals, 83 quadrupole couplings of various elements lay typically 10% from the measured ones, and within 25% four times in five, though small ones can be far off."}, "notes": ["The gradients are for atoms at rest. Vzz is the tensor's principal value of largest size. A coupling is the size of eQVzz/h, for the isotope's tabulated quadrupole moment Q (Stone, IAEA, INDC(NDS)-0833, 2021). A site's number counts its element's sites in the structure's order.", "Spin–orbit coupling is left out, which can move the gradients at and beside In. In our tests it moved some heavy elements' by next to nothing, and Bi's in Bi₂Se₃ by over half."], "caution": "Some of these results are doubtful; see the notes after them.", "structure": {"cell": {"a": 11.738, "b": 5.126, "c": 12.13, "beta": 119.44}, "sites": [["Ba", "4i", 0.0218, 0, 0.3365], ["Ba", "4i", 0.216, 0, 0.1214], ["Zn", "4i", 0.368, 0, 0.4528], ["Zn", "4i", 0.4902, 0, 0.8943], ["In", "4i", 0.2736, 0, 0.6484]], "relaxed_in": "r²SCAN", "starting_structure": "a calculated one from the Alexandria database"}, "values": {"sites": {"Ba1": {"Vzz_1e21_V_per_m2": 7.58, "asymmetry": 0.26, "isotope": "137Ba", "quadrupole_coupling_size_MHz": 43.3, "highest_NQR_line_MHz": 21.9}, "Ba2": {"Vzz_1e21_V_per_m2": 4.12, "asymmetry": 0.31, "isotope": "137Ba", "quadrupole_coupling_size_MHz": 23.5, "highest_NQR_line_MHz": 11.9}, "Zn1": {"Vzz_1e21_V_per_m2": 1.72, "asymmetry": 0.34, "isotope": "67Zn", "quadrupole_coupling_size_MHz": 5.06, "highest_NQR_line_MHz": 1.48}, "Zn2": {"Vzz_1e21_V_per_m2": -5.06, "asymmetry": 0.27, "isotope": "67Zn", "quadrupole_coupling_size_MHz": 14.9, "highest_NQR_line_MHz": 4.42}, "In": {"Vzz_1e21_V_per_m2": -1.11, "asymmetry": 0.93, "Vzz_axis": "at 54° to its shortest bond (to Zn)", "isotope": "115In", "quadrupole_coupling_size_MHz": 20.8, "highest_NQR_line_MHz": 3.21}}}, "ground_state": {"method": "r²SCAN", "program": "dft", "energy_above_hull_meV_per_atom": 60, "magnetic_order": "none"}, "notes_on_the_results": {"notes": ["By Löwdin's projections, In's p orbital along the axis of Vzz holds 0.93 electrons, and the two across it 0.90 each on average. These counts move charge from anions to cations, so they compare only between sites with like neighbours, and to about 0.03 electron. In our tests an imbalance of under 0.2 electron followed the gradient poorly.", "At Ba1, Ba2, Zn1 and Zn2, a coarser mesh of k-points may change the gradient by up to a quarter, or by 0.04 × 10²¹ V/m² where it is small.", "Where the asymmetry is near 1, Vzz's sign and axis say little.", "The remaining notes are on the crystal's structure and ground state.", "Another structure of this formula, one from Alexandria in space group Immm, lies 18 meV per atom below the crystal."]}, "run_times": {"this_property": ["r²SCAN single point with electric field gradients, 2 runs (10 atoms): 41 s (720 k-points) and 88 s (1,512 k-points) on 16 vCPUs (Intel Xeon).", "r²SCAN single point (10 atoms, 300 k-points): 27 s on 16 vCPUs (Intel Xeon).", "Together these used 42 vCPU-minutes."]}}